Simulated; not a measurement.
{"material": "amorphous In₂O₃", "defect": "Ag in place of In", "method": "These results are calculated by density functional theory, in the hybrid HSE06 unless a key names another functional. The film is modelled by 6 periodic cells, with no surface, which were chosen from 8 for a low energy and a wide gap. First the learned potential PET-MAD-S 1.6 quenched them from the melt at about 60 K/ps, with springs to keep hot anions from pairing. r²SCAN then aged each by keeping whichever of over 100 local disturbances lowered it, and r²SCAN+rVV10 relaxed it to zero stress. Plain r²SCAN then relaxed its atoms once more. Each site is a random In atom of a cell. The film only relaxes about the defect, and isn't melted or annealed with it, so an impurity that was there during growth may be bonded otherwise. Our plane-wave PAW DFT code relaxed each charge at fixed volume and spin, first in r²SCAN (500 eV) from distorted starts and from the neighbouring charges' structures, and then in HSE06 (450 eV) from the best of those, and at some sites also from the bond that two holes make in the cell with nothing added, at the k-point (¼, ¼, ¼), with Γ too for the band edges. Spin–orbit coupling and zero-point motion are left out. Charged cells have Kumagai and Oba's correction, and vertical levels that of Gake et al., both in our own code, with the film's dielectric constants from perturbation theory in r²SCAN, at Γ in one to three of its cells. A carrier that is trapped away from the defect gets a point charge of its own, even in a neutral cell. Where such a neutral has one pair and no spin, the defect's point charge is shifted by the dipole of the ions' moves. With a distant carrier the correction is rough, and can be off by more than the error stated below.", "known_error": "In our tests, mostly on vacancies, H and main-group guests in oxides and nitrides, a site's thermodynamic level in HSE06 moved by 0.05 eV in VASP at the same structures (root mean square), by 0.2 in a cell four times as large, and by 0.2 with 60% more starts, which moved a mean of six sites by 0.1. Most hardly moved, and a few by 1 eV or more. Those starts moved HSE06's vertical levels by 0.4 eV, and formation energies in both HSE06 and r²SCAN by 0.2, apart from two sites in Si₃N₄. Where we compared them, HSE06's gaps of such cells lay from about 1.5 eV under measured ones (SiO₂ and AlN) to about 1 over (Nb₂O₅), so whether a level near an edge is in a real film's gap isn't settled.", "check_against_measurements": "In HSE06, eleven vertical levels in amorphous oxides were 0.9 eV from measured absorption, photoemission and detrapping energies (root mean square), which misses our bar of 0.6, though an absorption also has the attraction that these leave out. The error in a change was 1.2 eV, against 2.1 for predicting none. HSE06's thermodynamic levels in two silicate glasses failed against redox potentials in melts: under 80% of pairs were in order, and changes were worse than predicting none. A melt compensates each charge and these cells don't, and the errors follow the defect's charge, by about 1 eV for each unit.", "definitions": "A level is the Fermi level at which two relaxed charges are equal in energy, whatever barrier lies between them. A vertical level keeps the atoms of its first charge, and has no attraction between electron and hole. Each method's edges are its own highest filled and lowest empty levels of the same cell with nothing added. They can be tail states, and they and the film's own traps can lie on the miscoordinated atoms that a fast quench leaves. U is the level at which a charge gains an electron less that at which it loses one. It is given only at sites where every carrier is on or beside the defect, and the spin on the Ag changes in both steps with no bond between anions made or broken, so its mean needn't be the difference of the mean levels. A carrier counts as spread if under about half of it lies in a sphere of 15 atoms' volume. So small a cell can't hold a shallow, hydrogen-like state. A state with no unpaired electron is spin-restricted. Each method has its own state of each charge, which is the lowest that it found before any correction, except that one with a spread carrier has to be 0.7 eV lower to count, and one with a carrier trapped elsewhere 0.5 eV. Charges that weren't tried can be lower, as the film itself can trap further carriers. A bond is any contact within 0.45 Å of the covalent radii's sum that no third atom bridges at over 80°. But two cations, or two anions, that have two N or O neighbours in common count as bonded only if they share a filled orbital near the gap. Formation energies have the Fermi level at the method's own valence edge, and exchange atoms with fcc Ag and tetragonal In. They leave out what the glass itself gained, where undoing the defect shows a gain. If the Ag held all the change, its formal valence would be the charge plus 3. An atom's spin or share is that in its Voronoi cell. Where a state lists contacts between the film's cations, two that have an N or O neighbour in common appear only if they share a filled orbital near the gap. A real bond can be missing from that list.", "charges_tried": ["+1", "0", "−1", "−2"], "site": "4 of 6", "place_angstrom": [6.09, 9.17, 1.9], "bonds_of_the_In_that_was_there_in_r2scan": "O at 2.04, O at 2.12, O at 2.16, O at 2.18, O at 2.18 Å", "the_host_cells_atoms_by_number_of_bonds_in_r2scan": {"In": {"5": 16, "6": 25, "7": 1}, "O": {"3": 15, "4": 48}}, "structure_before_relaxing_made_from_the_r2scan_host": {"lattice_angstrom": [[11.065, -0.025, -0.082], [-0.024, 11.405, -0.085], [-0.082, -0.088, 11.053]], "positions_angstrom": {"In1": [8.84, 1.53, 5.08], "In2": [5.05, 3.74, 8.71], "In3": [10.46, 8.5, 9.75], "In4": [7.04, 4.01, 0.15], "In5": [0.55, 2.25, 2.66], "In6": [8.77, 4.31, 2.78], "In7": [9.03, 1.55, -0.04], "In8": [5.13, 9.48, 7.34], "In9": [0.95, 8.67, 1.76], "In10": [2.78, 7.56, 5.02], "In11": [10.3, 5.1, -0.12], "In12": [3.5, 0.3, 2.47], "In13": [4.04, 6.33, 2.35], "In14": [6.45, 11.08, 4.79], "In15": [0.79, 10.84, 4.86], "In16": [10.57, 0.5, 8.07], "In17": [8.68, 9.42, 6.64], "In18": [0.68, 5.56, 2.95], "In19": [6.05, 3.69, 5.42], "In20": [9.14, 5.66, 5.47], "In21": [1.12, 0.3, 11.08], "In22": [3.44, 1.23, 5.98], "In23": [7.94, 6.73, 8.48], "In24": [7.13, 9.77, 10.16], "In25": [9.36, 10.49, 2.14], "In26": [3.61, 3.4, 1.03], "In27": [8.83, 3.24, 8.22], "In28": [1.51, 9.59, 7.67], "In29": [0.26, 3.2, 5.63], "In30": [4.16, 6.69, 7.74], "In31": [2.34, 1.89, 8.66], "In32": [6.37, 7.32, 4.93], "In33": [6.74, 1.19, 2.37], "In34": [3.03, 4.42, 5.59], "In35": [4.85, 0.81, 10.42], "In36": [8.91, 7.4, 1.44], "In37": [6.61, 1.07, 7.85], "In38": [2.28, 6.29, -0.33], "In39": [5.52, 6.6, 10.56], "In40": [0.46, 5.95, 7.73], "In41": [3.27, 9.35, 10.58], "O42": [2.46, 5.11, 1.43], "O43": [6.79, 9.26, 5.71], "O44": [5.92, 10.83, 8.83], "O45": [1.77, 0.32, 7.19], "O46": [2.2, 1.81, 1.49], "O47": [1.46, 8.16, 10.7], "O48": [3.85, 5.66, 9.51], "O49": [8.24, 0.14, 3.56], "O50": [5.25, 4.88, 1.05], "O51": [11.07, 9.81, 3.15], "O52": [3.38, 8.84, 8.47], "O53": [11.06, 6.64, 1.18], "O54": [1.44, 3.82, 3.94], "O55": [8.21, 5.45, 1.16], "O56": [10.47, 10.43, 6.42], "O57": [7.01, 3.02, 7.22], "O58": [8.24, 7.32, 6.39], "O59": [6.63, 5.13, 9.47], "O60": [3.58, 2.87, 10.08], "O61": [9.71, 6.15, 3.46], "O62": [7.8, 11.31, 0.62], "O63": [2.48, 11.9, 4.15], "O64": [3.86, 5.81, 4.33], "O65": [0.76, 5.15, 9.63], "O66": [1.99, 7.34, 3.07], "O67": [10.56, 0.79, 1.21], "O68": [7.02, 8.07, 0.27], "O69": [0.31, 10.41, 9.38], "O70": [11.19, 5.28, 5.73], "O71": [10.65, 3.9, 1.74], "O72": [10.04, 2.18, 6.87], "O73": [2.97, 0.06, 9.98], "O74": [0.15, 7.96, 7.95], "O75": [4.93, 11.21, 6.18], "O76": [8.68, 1.02, 8.98], "O77": [7.92, 2.69, 1.58], "O78": [5.33, 7.76, 3.17], "O79": [5.12, 10.16, 11.28], "O80": [4.01, 7.57, 0.57], "O81": [4.88, 1.68, 1.44], "O82": [0.49, 1.75, 9.63], "O83": [9.27, 5.19, 7.66], "O84": [5.41, 10.93, 2.96], "O85": [4.22, 2.85, 4.88], "O86": [8.98, 3.46, 10.27], "O87": [7.91, 0.17, 6.43], "O88": [4.85, 4.81, 6.9], "O89": [4.44, 1.85, 7.85], "O90": [9.27, 6.75, 10.09], "O91": [8.03, 8.84, 2.69], "O92": [10.06, 9.13, 0.68], "O93": [2.37, 6.24, 6.73], "O94": [9.25, 3.55, 4.64], "O95": [10.9, 1.33, 4.36], "O96": [4.63, 7.86, 6.05], "O97": [5.95, 7.7, 8.6], "O98": [6.3, 2.27, 9.95], "O99": [6.77, 1.96, 4.41], "O100": [7.1, 5.35, 4.65], "O101": [8.53, 9.07, 8.74], "O102": [2.01, 3.03, 6.82], "O103": [2.29, 10.34, 1.26], "O104": [1.96, 9.29, 5.66], "Ag105": [6.09, 9.17, 1.9]}}, "gap_in_hse06_ev": 2.11, "gap_in_r2scan_ev": 1.12, "levels": [{"charges": "+1/0", "above_valence_edge_in_hse06_ev": 2.11, "below_conduction_edge_in_hse06_ev": 0.0, "above_valence_edge_in_r2scan_ev": 0.81, "notes_on_hse06": ["Here it lies above the conduction edge, so charge 0 is at best metastable.", "Here a carrier lies mainly on the film's atoms beyond the defect's first neighbours at charge +1, in a trap that the film has anyway or that the defect made."]}, {"charges": "0/−1", "above_valence_edge_in_hse06_ev": 1.45, "below_conduction_edge_in_hse06_ev": 0.66, "above_valence_edge_in_r2scan_ev": 0.95}, {"charges": "−1/−2", "above_valence_edge_in_hse06_ev": 2.28, "below_conduction_edge_in_hse06_ev": -0.17, "above_valence_edge_in_r2scan_ev": 1.76, "notes_on_hse06": ["Here it lies above the conduction edge, so charge −2 is at best metastable."]}, {"charges": "+1/−1", "above_valence_edge_in_hse06_ev": 1.78, "below_conduction_edge_in_hse06_ev": 0.33, "above_valence_edge_in_r2scan_ev": 0.88, "notes_on_hse06": ["Here a carrier lies mainly on the film's atoms beyond the defect's first neighbours at charge +1, in a trap that the film has anyway or that the defect made."]}], "vertical_levels": [{"from_charge": "0", "to_charge": "+1", "above_valence_edge_in_hse06_ev": 0.0, "below_conduction_edge_in_hse06_ev": 2.11, "notes_on_hse06": ["Here it lies within the valence band."]}, {"from_charge": "0", "to_charge": "−1", "above_valence_edge_in_hse06_ev": 2.61, "below_conduction_edge_in_hse06_ev": -0.5, "notes_on_hse06": ["Here it lies within the conduction band."]}, {"from_charge": "−1", "to_charge": "0", "above_valence_edge_in_hse06_ev": 0.45, "below_conduction_edge_in_hse06_ev": 1.66}, {"from_charge": "−1", "to_charge": "−2", "above_valence_edge_in_hse06_ev": 3.41, "below_conduction_edge_in_hse06_ev": -1.3, "notes_on_hse06": ["Here it lies within the conduction band."]}, {"from_charge": "−2", "to_charge": "−1", "above_valence_edge_in_hse06_ev": 0.99, "below_conduction_edge_in_hse06_ev": 1.12}], "u_by_charge_in_hse06_ev": {"−1": 0.83}, "states_in_hse06": [{"charge": "+1", "unpaired_electrons": 1, "carriers": "some trapped elsewhere in the film", "lowest_of_the_charges_tried_at_fermi_levels": "below 1.78 eV", "formation_energy_in_r2scan_ev": 4.04, "correction_included_in_hse06_ev": 0.15, "bonds_of_the_added_Ag": "O at 2.07, O at 2.11, O at 2.23, O at 2.36, O at 2.42 Å", "new_bonds_between_anions": ["O85–O99 at 1.44 Å"], "atoms_with_most_spin": [{"atom": "Ag105", "spin": 0.48}, {"atom": "O91", "spin": 0.17, "from_the_added_atom_angstrom": 2.1, "bonds": "Ag at 2.11, In at 2.12, In at 2.23 Å"}, {"atom": "O68", "spin": 0.13, "from_the_added_atom_angstrom": 2.2, "bonds": "In at 2.15, In at 2.19, In at 2.21, Ag at 2.23 Å"}, {"atom": "O79", "spin": 0.12, "from_the_added_atom_angstrom": 2.1, "bonds": "Ag at 2.07, In at 2.10, In at 2.17, In at 2.25 Å"}], "trapped_pairs": [{"what": "two holes, in a new bond", "mainly_on": [{"atom": "O85", "from_the_added_atom_angstrom": 5.5, "bonds": "O at 1.44, In at 2.18, In at 2.24 Å"}, {"atom": "O99", "from_the_added_atom_angstrom": 5.2, "bonds": "O at 1.44, In at 2.15, In at 2.29 Å"}]}], "other_minima": [{"uncorrected_energy_over_this_in_hse06_ev": 1.23, "unpaired_electrons": 1}, {"uncorrected_energy_over_this_in_hse06_ev": 1.24, "unpaired_electrons": 1, "carriers": "on or beside the defect"}, {"uncorrected_energy_over_this_in_hse06_ev": 1.63, "unpaired_electrons": 3}, {"uncorrected_energy_over_this_in_hse06_ev": 1.94, "unpaired_electrons": 3, "carriers": "on or beside the defect"}], "unpaired_electrons_tried_in_either_method": [1, 3], "starts": {"HSE06": 8, "r²SCAN": 18}, "largest_force_ev_per_angstrom": 0.016, "relaxed_positions_of_atoms_that_moved_over_0.15_angstrom": {"In1": [9.0, 1.32, 5.23], "In2": [5.33, 3.47, 8.66], "In4": [6.83, 4.12, 0.33], "In6": [8.72, 4.37, 2.93], "In7": [8.7, 1.73, -0.04], "In8": [5.16, 9.29, 7.61], "In9": [0.76, 8.65, 1.9], "In10": [3.05, 7.62, 4.8], "In13": [3.94, 6.39, 2.21], "In14": [6.61, 10.54, 4.75], "In16": [10.5, 0.4, 8.27], "In17": [8.98, 9.33, 6.59], "In19": [6.72, 3.97, 5.72], "In20": [9.2, 5.79, 5.61], "In22": [3.69, 0.86, 5.96], "In23": [7.98, 6.87, 8.41], "In24": [7.67, 10.0, 10.23], "In25": [9.29, 10.77, 2.05], "In26": [3.5, 3.41, 0.91], "In27": [9.03, 3.52, 8.03], "In28": [1.67, 9.6, 7.63], "In29": [0.48, 2.99, 5.84], "In30": [4.28, 6.36, 7.41], "In31": [2.53, 1.74, 8.61], "In32": [6.32, 7.39, 4.33], "In33": [6.54, 1.35, 2.55], "In34": [3.28, 4.17, 5.28], "In35": [4.91, 0.74, 10.56], "In36": [8.58, 7.51, 1.17], "In37": [6.71, 0.74, 7.88], "In39": [5.37, 6.72, 10.32], "In40": [0.83, 5.97, 7.72], "In41": [3.02, 9.42, 10.69], "O42": [2.33, 5.13, 1.32], "O43": [7.23, 8.79, 5.6], "O44": [5.98, 10.68, 9.12], "O45": [2.07, 0.19, 7.15], "O47": [1.28, 8.13, 10.95], "O48": [3.69, 5.81, 9.26], "O49": [8.12, 0.27, 3.65], "O50": [5.05, 4.93, 1.08], "O51": [10.78, 9.84, 3.17], "O52": [3.41, 8.94, 8.65], "O53": [10.66, 6.82, 1.39], "O56": [10.64, 10.52, 6.45], "O57": [7.17, 2.68, 7.41], "O58": [9.43, 7.35, 6.84], "O59": [6.44, 5.05, 9.61], "O60": [3.69, 2.91, 9.96], "O61": [10.08, 5.68, 3.85], "O62": [7.63, 11.48, 0.81], "O63": [2.57, 11.72, 4.14], "O64": [4.04, 5.66, 4.15], "O67": [10.41, 0.98, 1.17], "O68": [6.88, 8.24, 0.01], "O70": [10.63, 4.58, 6.77], "O72": [10.06, 2.0, 6.96], "O74": [0.7, 7.89, 8.25], "O75": [5.23, 10.89, 6.28], "O76": [8.63, 0.46, 9.26], "O77": [7.79, 2.81, 1.73], "O78": [4.67, 8.06, 3.29], "O79": [4.54, 10.42, 11.74], "O80": [3.89, 7.56, 0.41], "O82": [0.61, 1.75, 9.48], "O83": [7.96, 5.13, 7.2], "O84": [5.41, 11.11, 3.2], "O85": [4.44, 2.38, 4.58], "O86": [9.05, 3.49, 10.08], "O87": [7.97, -0.08, 6.38], "O88": [4.96, 4.48, 6.77], "O89": [4.64, 1.61, 7.84], "O91": [7.56, 8.41, 2.79], "O92": [9.53, 9.35, 0.48], "O93": [2.42, 5.98, 6.37], "O94": [8.57, 3.28, 4.75], "O97": [5.98, 7.49, 8.39], "O98": [6.43, 2.18, 10.2], "O99": [5.87, 2.48, 4.43], "O100": [7.3, 5.6, 4.46], "O102": [2.37, 2.81, 6.64], "O103": [1.91, 10.42, 1.32], "O104": [1.89, 9.11, 5.59], "Ag105": [5.99, 9.36, 1.73]}}, {"charge": "0", "unpaired_electrons": 0, "carriers": "on or beside the defect", "formation_energy_in_r2scan_ev": 4.84, "bonds_of_the_added_Ag": "O at 1.99, O at 2.02, O at 2.02, O at 2.09, O at 2.48 Å", "other_minima": [{"uncorrected_energy_over_this_in_hse06_ev": -0.17, "unpaired_electrons": 0, "carriers": "some trapped elsewhere in the film"}, {"uncorrected_energy_over_this_in_hse06_ev": 0.15, "unpaired_electrons": 2}, {"uncorrected_energy_over_this_in_hse06_ev": 0.61, "unpaired_electrons": 2, "carriers": "some away from the defect"}], "unpaired_electrons_tried_in_either_method": [0, 2], "starts": {"HSE06": 4, "r²SCAN": 15}, "largest_force_ev_per_angstrom": 0.017, "relaxed_positions_of_atoms_that_moved_over_0.15_angstrom": {"In10": [3.0, 7.65, 4.87], "In14": [6.52, 10.91, 4.76], "In25": [9.5, 10.69, 2.05], "In32": [6.29, 7.43, 4.66], "In36": [8.85, 7.36, 1.7], "In37": [6.55, 0.98, 7.73], "O58": [8.52, 7.37, 6.54], "O68": [6.99, 8.14, 0.41], "O78": [4.72, 8.0, 3.39], "O83": [9.14, 5.09, 7.64], "O91": [7.48, 8.39, 3.01], "O92": [9.86, 9.07, 0.82], "O100": [7.04, 5.45, 4.75], "O101": [8.6, 9.25, 8.82], "Ag105": [6.13, 9.27, 1.79]}}, {"charge": "−1", "unpaired_electrons": 1, "carriers": "on or beside the defect", "lowest_of_the_charges_tried_at_fermi_levels": "above 1.78 eV", "formation_energy_in_r2scan_ev": 5.8, "correction_included_in_hse06_ev": 0.08, "bonds_of_the_added_Ag": "O at 2.15, O at 2.16, O at 2.20, O at 2.25, O at 2.37 Å", "atoms_with_most_spin": [{"atom": "Ag105", "spin": 0.46}, {"atom": "O91", "spin": 0.2, "from_the_added_atom_angstrom": 2.2, "bonds": "In at 2.10, Ag at 2.16, In at 2.18 Å"}, {"atom": "O68", "spin": 0.17, "from_the_added_atom_angstrom": 2.2, "bonds": "In at 2.13, In at 2.14, Ag at 2.15, In at 2.34 Å"}], "other_minima": [{"uncorrected_energy_over_this_in_hse06_ev": 0.11, "unpaired_electrons": 1}], "unpaired_electrons_tried_in_either_method": [1], "starts": {"HSE06": 2, "r²SCAN": 12}, "largest_force_ev_per_angstrom": 0.029, "relaxed_positions_of_atoms_that_moved_over_0.15_angstrom": {"In10": [3.03, 7.65, 4.87], "In25": [9.46, 10.67, 2.06], "In32": [6.4, 7.46, 4.69], "In36": [8.84, 7.36, 1.69], "O58": [8.45, 7.38, 6.48], "O64": [3.78, 5.7, 4.24], "O78": [4.78, 7.98, 3.42], "O83": [9.11, 5.11, 7.62], "O91": [7.63, 8.32, 3.1], "O92": [9.88, 9.07, 0.81], "O101": [8.55, 9.21, 8.82]}}, {"charge": "−2", "unpaired_electrons": 0, "carriers": "on or beside the defect", "formation_energy_in_r2scan_ev": 7.56, "correction_included_in_hse06_ev": 0.43, "bonds_of_the_added_Ag": "O at 2.23, O at 2.36, O at 2.36, O at 2.47, O at 2.47 Å", "other_minima": [{"uncorrected_energy_over_this_in_hse06_ev": 0.94, "unpaired_electrons": 2, "carriers": "some away from the defect"}], "unpaired_electrons_tried_in_either_method": [0, 2], "starts": {"HSE06": 2, "r²SCAN": 12}, "largest_force_ev_per_angstrom": 0.014, "relaxed_positions_of_atoms_that_moved_over_0.15_angstrom": {"In10": [3.09, 7.65, 4.85], "In25": [9.17, 10.27, 2.27], "In32": [6.66, 7.52, 4.65], "In37": [6.73, 1.08, 7.97], "In40": [0.61, 6.01, 7.74], "O61": [9.85, 6.0, 3.57], "O64": [3.67, 5.68, 4.2], "O70": [11.17, 5.14, 5.92], "O75": [4.76, 11.07, 6.11], "O78": [4.98, 7.82, 3.43], "O79": [5.07, 10.28, 11.13], "O84": [5.29, 11.2, 3.07], "O91": [8.06, 8.45, 2.98], "O96": [4.79, 7.8, 6.08], "Ag105": [5.94, 9.22, 1.98]}}]}